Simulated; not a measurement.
{"material": "amorphous SiO₂/largely crystalline HfO₂ with an oxide layer of 75% Li and 25% Eu", "family": "dipole layers between amorphous silica and largely crystalline hafnia", "design": {"dopant": "Li", "codopant": "Eu", "share": 25}, "added_cations_1e14_per_cm2": {"Eu": 1.81, "Li": 5.44}, "method": "Learned potentials made this structure. NEP89 quenched the two films, and PET-MAD relaxed them, and then, with every mass set to 25 u, melted the middle of the stack at 5000 K, held it at 3200 K for 4.5 ps, cooled it to 1400 K in 9 ps and then to 100 K, and relaxed it. r²SCAN in VASP at 420 eV (PAW, Γ point, dipole correction) then relaxed it for up to 12 steps, towards 0.12 eV/Å. Atoms tagged 0 stayed where the potentials put them, and those tagged 2 moved as one body. A threshold shift is the vacuum step of a blank, which is the same stack with a layer of HfO₂, less this stack's. The learned potential is poor for open 4f shells, so it melted Y in place of Eu, and only the DFT relaxation tells the two apart. There Eu is trivalent, with its 4f electrons held in the core, so their levels are left out of the gap. Our DFT code has no PAW file of Eu, Gd or Yb with 4f in the core, so VASP calculated these cells. The undoped ones are our DFT code's.", "check_against_measurements": "This method missed its check: for six elements, differences between mean shifts were 0.32 V off, where 0.25 was allowed and predicting no change gives 0.44. That supports a large change's direction, and not its size. The other quantities are unchecked. No measured shift was compared for Eu. No measured shift was compared for Li.", "limits": "There is no silicon channel, gate metal or fixed charge, and the layer was put at the interface by hand. The potentials have no explicit long-range electrostatics. PET-MAD's energies favour large dipoles more than r²SCAN's do, so it probably exaggerates differences between layers. The slab's free faces can set its gap. The melt's height is fixed by an assumed volume for each oxide, which the added thickness mostly repeats.", "note": "This is one small glass. Its step scatters from glass to glass by 0.6 to 1.2 V, depending on the layer, so only the mean of many is a prediction. A state's shares are of its weight inside VASP's PAW spheres, and another division would give other shares.", "zero_of_the_shifts": "The blank only adds HfO₂ to HfO₂, which should shift nothing, yet its vacuum step lies 0.26 ± 0.05 V from that of the stack with no layer, for an unknown cause. So the zero of these shifts is unsure by about that much, and those from the blank were mostly more negative than the measured ones.", "threshold_shift_of_all_cells_V": {"mean": -0.708, "standard_error": 0.075, "cells": 128, "mean_from_the_stack_with_no_layer": -0.443}, "r2SCAN": {"vacuum_step_hafnia_less_silica_eV": -0.393, "slab_gap_eV": 4.354, "highest_filled_state_shares": {"O": 0.92, "Si": 0.0, "Hf": 0.04, "Li": 0.0, "Eu": 0.04}, "lowest_empty_state_shares": {"O": 0.16, "Si": 0.01, "Hf": 0.82, "Li": 0.0, "Eu": 0.01}, "threshold_shift_V": -0.634, "largest_force_left_eV_per_angstrom": 0.074, "dopants": {"Eu": {"effective_coordination_number": 5.99, "oxygen_bond_angstrom": 2.344, "share_of_its_oxygens_on_Si": 0.36, "share_of_its_oxygens_on_Hf": 0.71}, "Li": {"effective_coordination_number": 3.29, "oxygen_bond_angstrom": 1.945, "share_of_its_oxygens_on_Si": 0.56, "share_of_its_oxygens_on_Hf": 0.62}}, "Si_O_Si_bridges": 42, "oxygens_on_one_Si": 12, "O_O_bonds": 0}, "structure_from_the_learned_potentials": {"cell_angstrom": [10.5, 10.5, 28.0], "elements": "O Si O Si O O O O O O Si O Si O O O O Si O Si O O O Si O O Si O O O O Si Si Si O O Si O Si O O O O O O O Si Si Si O Si O Si Si O Si O O O O Si O Si Si O O O O O O Si O O Hf O O O O O O O Hf O O Hf O O Hf Hf Hf Hf O O O O O Hf O O O O O Hf O Hf Hf Hf O Hf O Hf Hf O O O Hf O Hf Hf O O O O Hf O O O O O O Hf O O Hf O O Hf O O Hf Hf O O O O Li Li O O Li Eu O Li O Eu Li Li O", "tags": "10001100010110110101101110011001111100011100111000100111100001000000010011211212221112221112221121211221212112211211211221221222211222112112221111111111111111", "positions_angstrom": [[0.978, 3.026, 10.658], [8.499, 0.38, 6.532], [6.005, 5.307, 8.125], [9.253, 5.872, 7.067], [6.497, 1.914, 12.075], [7.033, 3.61, 9.938], [2.183, 1.842, 8.313], [8.112, 10.235, 7.976], [0.698, 2.908, 6.393], [6.699, 8.938, 9.588], [9.8, 2.844, 7.24], [0.57, 6.72, 10.503], [0.944, 1.875, 9.479], [5.594, 0.103, 7.506], [3.676, 4.61, 12.632], [5.211, 10.129, 12.184], [1.512, 9.627, 7.982], [7.03, 8.038, 10.911], [10.091, 1.973, 8.576], [9.66, 7.324, 9.811], [4.433, 4.097, 9.871], [7.318, 10.379, 5.52], [6.239, 0.884, 9.854], [3.346, 5.859, 13.507], [7.462, 8.841, 12.334], [7.854, 5.862, 6.235], [1.434, 7.113, 6.218], [9.518, 10.229, 12.027], [2.79, 8.151, 9.922], [1.994, 0.681, 5.953], [9.397, 4.352, 7.606], [0.147, 9.826, 10.99], [8.828, 9.299, 13.196], [10.438, 2.894, 11.986], [1.225, 8.911, 11.849], [5.729, 7.284, 11.512], [5.011, 2.874, 6.317], [5.503, 6.865, 6.017], [4.252, 7.87, 6.025], [8.335, 7.07, 10.707], [0.957, 0.503, 10.292], [0.48, 1.785, 13.01], [9.069, 6.907, 8.331], [4.816, 9.271, 5.309], [10.01, 8.91, 9.81], [2.861, 7.089, 12.302], [7.487, 3.042, 11.381], [2.5, 8.381, 8.373], [2.096, 2.129, 6.709], [8.59, 2.023, 6.51], [1.856, 7.576, 11.121], [5.71, 4.23, 5.736], [5.738, 3.947, 9.001], [8.644, 4.163, 13.704], [7.488, 4.199, 12.518], [5.363, 0.956, 11.286], [9.004, 2.464, 11.281], [1.685, 7.072, 7.838], [0.053, 6.23, 6.099], [9.991, 10.393, 6.226], [1.025, 9.971, 6.452], [4.839, 6.461, 14.106], [6.66, 10.376, 8.688], [6.28, 5.552, 6.524], [3.852, 8.416, 7.492], [5.303, 1.534, 5.435], [3.381, 3.003, 6.283], [5.571, 2.79, 7.862], [1.128, 8.597, 5.623], [0.839, 10.064, 15.26], [5.718, 0.02, 5.883], [2.946, 6.941, 5.532], [7.156, 7.426, 17.018], [5.339, 8.46, 13.252], [6.291, 9.271, 20.871], [9.884, 5.206, 17.098], [4.506, 0.108, 19.103], [6.289, 4.024, 20.872], [10.07, 4.254, 12.844], [8.042, 3.698, 22.683], [8.041, 8.95, 22.684], [4.539, 5.139, 21.166], [0.789, 2.782, 15.732], [2.786, 0.184, 17.072], [10.336, 1.333, 14.867], [9.79, 9.272, 20.868], [1.048, 1.256, 22.631], [8.04, 10.387, 21.158], [9.929, 6.628, 18.519], [2.869, 1.444, 18.608], [6.191, 1.24, 18.49], [9.793, 1.298, 20.677], [4.542, 1.256, 22.63], [2.787, 4.025, 20.873], [8.663, 2.705, 14.45], [9.686, 0.532, 16.874], [4.542, 10.386, 21.159], [6.007, 10.454, 16.882], [1.038, 3.696, 22.691], [9.695, 8.273, 17.267], [2.36, 8.141, 16.623], [6.29, 6.548, 20.681], [2.79, 7.802, 22.262], [8.047, 5.676, 19.032], [2.79, 2.549, 22.258], [6.586, 6.315, 15.369], [9.791, 2.552, 22.259], [4.54, 2.468, 18.13], [0.887, 9.431, 17.343], [1.036, 8.949, 22.685], [1.04, 5.137, 21.165], [9.556, 1.497, 18.592], [3.924, 9.062, 14.621], [2.793, 1.302, 20.67], [1.072, 2.61, 18.421], [2.798, 6.679, 18.412], [4.536, 3.696, 22.686], [6.18, 6.44, 18.507], [1.063, 4.167, 17.118], [9.793, 4.021, 20.872], [8.033, 1.259, 22.628], [0.956, 0.122, 19.011], [1.046, 6.509, 22.634], [1.039, 10.388, 21.157], [6.083, 5.132, 16.915], [2.795, 6.552, 20.678], [2.789, 9.277, 20.876], [9.79, 6.548, 20.681], [8.042, 6.508, 22.636], [8.468, 10.42, 14.357], [4.16, 9.315, 16.603], [6.288, 1.299, 20.672], [4.542, 8.946, 22.684], [6.291, 7.8, 22.263], [2.156, 6.134, 14.519], [8.027, 0.096, 19.011], [9.791, 7.804, 22.26], [4.492, 5.447, 19.097], [2.775, 5.158, 17.105], [6.288, 2.551, 22.256], [8.042, 5.138, 21.163], [4.54, 6.506, 22.64], [1.054, 5.366, 19.035], [4.583, 7.779, 17.929], [1.142, 7.859, 18.769], [3.412, 3.306, 11.421], [7.419, 1.441, 13.766], [9.786, 8.172, 13.772], [7.89, 2.538, 18.199], [4.807, 5.445, 11.267], [7.976, 9.402, 16.394], [3.979, 1.611, 10.951], [4.47, 4.257, 17.552], [8.156, 5.37, 14.667], [1.509, 8.225, 14.288], [8.085, 4.321, 17.515], [3.929, 2.213, 9.246], [6.649, 8.295, 14.737]]}, "structure_after_r2SCAN": {"cell_angstrom": [10.5, 10.5, 28.0], "elements": "O Si O Si O O O O O O Si O Si O O O O Si O Si O O O Si O O Si O O O O Si Si Si O O Si O Si O O O O O O O Si Si Si O Si O Si Si O Si O O O O Si O Si Si O O O O O O Si O O Hf O O O O O O O Hf O O Hf O O Hf Hf Hf Hf O O O O O Hf O O O O O Hf O Hf Hf Hf O Hf O Hf Hf O O O Hf O Hf Hf O O O O Hf O O O O O O Hf O O Hf O O Hf O O Hf Hf O O O O Li Li O O Li Eu O Li O Eu Li Li O", "tags": "10001100010110110101101110011001111100011100111000100111100001000000010011211212221112221112221121211221212112211211211221221222211222112112221111111111111111", "positions_angstrom": [[0.929, 3.102, 10.619], [8.499, 0.38, 6.532], [6.005, 5.307, 8.125], [9.253, 5.872, 7.067], [6.377, 2.029, 12.002], [7.077, 3.569, 9.81], [2.183, 1.842, 8.313], [8.112, 10.235, 7.976], [0.698, 2.908, 6.393], [6.597, 8.902, 9.482], [9.8, 2.844, 7.24], [0.485, 6.772, 10.5], [0.94, 1.903, 9.486], [5.594, 0.103, 7.506], [3.54, 4.64, 12.59], [5.055, 10.259, 12.198], [1.512, 9.627, 7.982], [6.91, 8.078, 10.861], [10.091, 1.973, 8.576], [9.559, 7.362, 9.827], [4.455, 4.107, 9.898], [7.318, 10.379, 5.52], [6.24, 0.864, 9.869], [3.146, 5.891, 13.443], [7.345, 9.057, 12.105], [7.854, 5.862, 6.235], [1.434, 7.113, 6.218], [9.484, 10.392, 12.02], [2.741, 8.196, 9.93], [1.994, 0.681, 5.953], [9.397, 4.352, 7.606], [0.066, 9.896, 10.979], [8.614, 9.457, 13.073], [10.353, 3.04, 11.939], [1.128, 8.952, 11.823], [5.598, 7.354, 11.486], [5.011, 2.874, 6.317], [5.503, 6.865, 6.017], [4.252, 7.87, 6.025], [8.21, 7.084, 10.678], [0.942, 0.531, 10.288], [0.407, 1.976, 12.986], [9.069, 6.907, 8.331], [4.816, 9.271, 5.309], [9.892, 8.958, 9.835], [2.785, 7.15, 12.264], [7.433, 3.087, 11.297], [2.5, 8.381, 8.373], [2.096, 2.129, 6.709], [8.59, 2.023, 6.51], [1.77, 7.628, 11.095], [5.71, 4.23, 5.736], [5.738, 3.947, 9.001], [8.44, 4.338, 13.549], [7.348, 4.348, 12.308], [5.28, 1.022, 11.228], [8.95, 2.528, 11.24], [1.685, 7.072, 7.838], [0.053, 6.23, 6.099], [9.991, 10.393, 6.226], [1.025, 9.971, 6.452], [4.599, 6.538, 14.052], [6.66, 10.376, 8.688], [6.28, 5.552, 6.524], [3.852, 8.416, 7.492], [5.303, 1.534, 5.435], [3.381, 3.003, 6.283], [5.571, 2.79, 7.862], [1.128, 8.597, 5.623], [0.437, 10.199, 15.108], [5.718, 0.02, 5.883], [2.946, 6.941, 5.532], [6.597, 7.681, 16.861], [4.999, 8.556, 13.161], [5.712, 9.519, 20.619], [9.348, 5.441, 16.87], [3.941, 0.34, 18.847], [5.71, 4.273, 20.62], [9.904, 4.423, 12.734], [7.462, 3.946, 22.431], [7.462, 9.198, 22.432], [3.96, 5.387, 20.914], [0.424, 2.944, 15.634], [2.231, 0.393, 16.894], [10.037, 1.482, 14.732], [9.211, 9.521, 20.616], [0.468, 1.504, 22.379], [7.46, 10.636, 20.906], [9.374, 6.851, 18.302], [2.295, 1.693, 18.377], [5.628, 1.509, 18.269], [9.214, 1.546, 20.425], [3.962, 1.504, 22.378], [2.208, 4.274, 20.621], [8.415, 2.86, 14.26], [9.266, 0.753, 16.684], [3.962, 10.634, 20.907], [5.448, 10.73, 16.67], [0.459, 3.944, 22.439], [9.184, 8.478, 17.062], [1.89, 8.327, 16.506], [5.711, 6.797, 20.429], [2.21, 8.05, 22.01], [7.496, 5.896, 18.808], [2.21, 2.798, 22.006], [6.314, 6.486, 15.216], [9.211, 2.8, 22.007], [3.972, 2.699, 17.903], [0.375, 9.636, 17.175], [0.456, 9.198, 22.433], [0.461, 5.385, 20.913], [9.029, 1.741, 18.373], [3.645, 9.139, 14.587], [2.213, 1.551, 20.418], [0.47, 2.847, 18.272], [2.255, 6.909, 18.219], [3.957, 3.944, 22.434], [5.623, 6.647, 18.294], [0.52, 4.397, 16.961], [9.214, 4.27, 20.62], [7.454, 1.508, 22.376], [0.402, 0.358, 18.803], [0.467, 6.757, 22.382], [0.46, 10.637, 20.905], [5.646, 5.332, 16.707], [2.216, 6.8, 20.426], [2.209, 9.525, 20.624], [9.21, 6.796, 20.429], [7.463, 6.756, 22.384], [8.183, 10.589, 14.195], [3.679, 9.559, 16.557], [5.709, 1.547, 20.42], [3.962, 9.194, 22.432], [5.712, 8.048, 22.011], [1.891, 6.118, 14.379], [7.464, 0.329, 18.751], [9.211, 8.053, 22.008], [3.941, 5.658, 18.856], [2.215, 5.374, 16.944], [5.709, 2.799, 22.004], [7.463, 5.386, 20.911], [3.961, 6.754, 22.388], [0.478, 5.602, 18.817], [4.057, 8.025, 17.846], [0.585, 8.077, 18.574], [3.314, 3.325, 11.376], [7.103, 1.599, 13.731], [9.495, 8.257, 13.628], [7.345, 2.746, 17.95], [4.828, 5.439, 11.336], [7.477, 9.683, 16.255], [3.89, 1.633, 10.823], [3.934, 4.492, 17.272], [7.872, 5.519, 14.496], [1.185, 8.261, 14.231], [7.519, 4.542, 17.338], [3.895, 2.276, 9.157], [6.425, 8.408, 14.469]]}, "run_times": ["melt and quench of 2 cells with the learned potential PET-MAD, 64 runs (158 atoms): 2,385 to 8,023 s each on 4 vCPUs (AMD EPYC, Intel Xeon).", "r²SCAN relaxation in VASP, 128 runs (158 atoms): 841 to 3,343 s each on 16 vCPUs (AMD EPYC, Intel Xeon).", "HSE06 single point in VASP, 4 runs (158 atoms): 1,158 to 1,667 s each on 16 vCPUs (AMD EPYC, Intel Xeon)."]}